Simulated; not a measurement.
{"formula": "As2Se2S", "space_group": "C2/m", "property": "point defect", "of": {"defect": "interstitial S"}, "method": {"name": "HSE06 supercell at one k-point, with the atoms held where r²SCAN+rVV10 left them after a search in PBEsol, and corrected for its size", "program": "VASP 6.6.1, with our DFT code for the band gap and the permittivities, and pydefect 0.10.1 for the correction", "known_error": "This sort of defect wasn't checked systematically, but donors' levels deeper than 0.1 eV were 0.3 eV from measured ones on average, and anion vacancies' 0.5 eV."}, "notes": ["Charges from 0 to −2 were calculated, in a supercell of 50 atoms whose images lie 9.5 Å apart. There, at one mean-value k-point, away from Γ, VASP relaxed nine defect structures with PBEsol, and then, with r²SCAN+rVV10, the best at each charge that the defect held. A relaxation stops, often at its first step in the second functional, once it is predicted to gain under 4 meV more in the first or 8 meV in the second, and that gain is counted. One that runs out of steps may have up to 50 meV left. The size correction (after Kumagai and Oba) uses a static permittivity of 11 to 180 by axis.", "Only its likeliest places were calculated, so a lower one may have been missed. Only the nearest neighbours are listed, so longer bonds may be left out."], "caution": "Some of these results are doubtful; see the notes after them.", "structure": {"cell": {"a": 13.73, "b": 3.672, "c": 9.455, "beta": 95.85}, "sites": [["As", "4i", 0.1076, 0, 0.4223], ["As", "4i", 0.2938, 0, 0.8689], ["Se", "4i", 0.2672, 0, 0.3302], ["Se", "4i", 0.4758, 0, 0.7204], ["S", "4i", 0.1431, 0, 0.9568]], "relaxed_in": "r²SCAN+rVV10", "starting_structure": "a calculated one, made by putting other elements into a structure from the Materials Project or the Crystallography Open Database and relaxing it with the learned potential PET-OMat"}, "values": {"host_band_gap_eV": 1.11, "stable_charges": null, "transition_levels": [{"charges": "0/-2", "above_valence_band_eV": null, "below_conduction_band_eV": null}]}, "ground_state": {"method": "r²SCAN+rVV10", "program": "our DFT code", "energy_above_hull_meV_per_atom": 36, "magnetic_order": "none"}, "notes_on_the_results": {"notes": ["VASP then ran HSE06 on two of the defect's structures and on the perfect cell, with the atoms held. Those are the states that were stable in r²SCAN or might become so, and the hybrid hasn't tested any other charge. The valence-band top is the perfect cell's highest level, moved by r²SCAN's step from its k-point to the true top, and the gap of 1.1 eV is HSE06's by our DFT code.", "As the Fermi level rises through the gap, the defect's charge seems to go from 0 to −2. (0/−2) isn't settled: at a charge of −1, not every starting structure settled in the search for a distortion that traps its hole. Whatever that state's energy, the charges 0 and −2 cross 1.00 eV above the valence-band top and 0.10 eV below the conduction-band bottom. The charge of 0 may not be stable at all, since the state at a charge of −1 may lie lower. No positive state was found to be stable in the gap.", "Counting from the valence-band top, the study from r²SCAN+rVV10's energies, in the same gap, has (0/−2) unsettled at 0.97 eV.", "At a charge of −2, it has 2 As at 2.29 to 2.33 Å and 2 S at 2.72 Å, and 2 As atoms have moved 0.9 to 1.0 Å towards it. At a charge of 0, it has 1 Se at 2.15 Å and 1 As at 2.36 Å, and one Se atom has moved 0.8 Å away from it.", "At a charge of −2 at least one starting structure didn't settle, or rearranged the whole cell, and is left out. No run was made at a positive charge, since the search stops where PBEsol shows no level of the defect's own for more holes, so such a state isn't ruled out. Not every starting structure settled in the search for a distortion that traps a hole at a charge of −2, so a lower state at a charge of −1 may have been missed.", "The remaining notes are on the crystal's structure and ground state.", "Another structure of this formula, one from our own calculations in space group P1, whose strongest bonds, judged by their lengths, form layers, lies 34 meV per atom below the crystal.", "At its size, the gap in r²SCAN+rVV10 is typically 20 to 40% too narrow, by our tests, and can be under half the real one."]}, "run_times": {"this_property": ["Our DFT code, r²SCAN single point, 2 runs (10 atoms): 9 s (40 k-points) and 16 s (160 k-points) on 4 vCPUs (AMD EPYC).", "Our DFT code, r²SCAN single point with band energies (10 atoms, 108 k-points, bands at 159 k-points): 14 s on 16 vCPUs (AMD EPYC).", "Our DFT code, r²SCAN single point with band energies, 4 runs (10 atoms): from 14 s (108 k-points, bands at 20 k-points) to 19 s (96 k-points, bands at 4 k-points) on 4 vCPUs (AMD EPYC), summing to 66 s.", "Our DFT code, HSE06 single point with band energies (10 atoms, 81 k-points, bands at 10 k-points): 3.9 min on 16 vCPUs (AMD EPYC).", "Our DFT code, r²SCAN DFPT Γ-point phonons, permittivity and Born charges with their ground state (10 atoms, 108 k-points, 525-point k-mesh for the density and further k-points of its own for the field's response): 4.3 min on 16 vCPUs (AMD EPYC).", "Our DFT code, r²SCAN DFPT Γ-point phonons with their ground state (10 atoms, 432 k-points): 2.0 min on 16 vCPUs (AMD EPYC).", "pydefect, finite-size charge corrections, 6 runs: 2 to 4 s each on 4 vCPUs, summing to 20 s.", "Its runs, timed or not, include those on the perfect crystal, and the semilocal search for the defect's structures."]}}